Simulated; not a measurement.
{"formula": "CrNiB", "space_group": "C2/m", "property": "plasma frequency and Fermi velocity", "method": {"name": "r²SCAN", "program": "The DFT code and BoltzTraP2 26.3.1", "known_error": "In our tests on 28 metals, its plasma frequencies missed the measured ones by 13% in the median and were mostly too high, most of all in the magnets Fe and FeSn, at 1.7 and 2.6 times the measured."}, "notes": ["BoltzTraP2 interpolated the bands from 947 irreducible k-points. The sums over the Fermi surface are at 300 K, without spin–orbit coupling. The plasma frequency is Drude's, unscreened. All electrons are taken to have one mean free path λ, which isn't calculated. Correlations that make electrons heavier are left out.", "These are the figures of the magnetic order that is given, and can change much with that order.", "The remaining notes are on the crystal's structure and ground state.", "r²SCAN puts the magnetic metals Cr, Fe and Co too low in energy beside many of their compounds, so one that has been made can seem unstable, most of all where that element is among its competing phases.", "r²SCAN can give a metal moments that are too large, or that the real one lacks, and can choose the wrong order."], "structure": {"cell": {"a": 8.071, "b": 2.996, "c": 5.728, "beta": 126.15}, "sites": [["Cr", "4i", 0.0822, 0, 0.3437], ["Ni", "4i", 0.3163, 0, 0.9053], ["B", "4i", 0.3741, 0, 0.3366]], "relaxed_in": "r²SCAN", "starting_structure": "a calculated one from the Alexandria database"}, "values": {"plasma_frequency_eV": 2.3, "rms_fermi_velocity_1e5_m_per_s": 2.07, "resistivity_times_mean_free_path_1e-16_ohm_m2": 20.9, "lowest_plasma_frequency_eV": 1.48, "highest_plasma_frequency_eV": 2.66, "resistivity_times_mean_free_path_along_best_axis_1e-16_ohm_m2": 15.7, "resistivity_times_mean_free_path_along_worst_axis_1e-16_ohm_m2": 41.1}, "ground_state": {"method": "r²SCAN", "program": "dft", "energy_above_hull_meV_per_atom": 31, "magnetic_order": "antiferromagnetic"}, "notes_on_the_results": {"notes": ["The plasma frequency is 2.66 eV at 7° from a, 2.56 along b and 1.48 at 7° from the normal to the ab plane, with a root mean square of 2.30. On their own k-mesh, these sums have 0.44 states per eV and atom at the Fermi level.", "The resistivity times λ is 15.7 × 10⁻¹⁶ Ω m² at 6° from a, 18.0 along b and 41.1 at 6° from the normal to the ab plane, with a harmonic mean of 20.9."]}, "run_times": {"this_property": ["r²SCAN single point with band energies, 3 runs (6 atoms, 1,512 k-points, spin-polarised): from 19 s (bands at 357 k-points) to 26 s (bands at 947 k-points) on 16 vCPUs (AMD EPYC), summing to 68 s.", "BoltzTraP2, band interpolation and Boltzmann transport, 2 runs (6 atoms, 8 bands): 6 s (357 irreducible k-points) and 8 s (947 irreducible k-points) on 4 vCPUs (Intel Xeon).", "Together these used 19 vCPU-minutes."]}}